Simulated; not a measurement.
{"formula": "BaMg4", "space_group": "I4/mmm", "property": "orbital make-up of the electronic states", "method": {"name": "r²SCAN, with Löwdin's projections of the states", "program": "our DFT code", "known_error": "In our tests on 61 crystals, our DFT code and VASP agreed within 0.05 eV on a centre and 1 point on a share nine times in ten, but another choice of orbitals often changes a share by 10 to 60% of itself, and typically moves a centre by 0.1 eV, or by 0.3 for an early metal's d and 0.7 for a metal's p."}, "notes": ["Our DFT code projects the states on free atoms' orbitals, made orthogonal by Löwdin's method, and our own script averages over energy, so counts and shares are approximate.", "A shell's centre is the mean energy of the middle 80% of its filled states, over all its element's atoms, and its marks are the means around their 10% and 90% points. Its count includes its share of the bonds, so a formally empty shell has one too.", "Energies are from the Fermi level, and states are counted down to −17 eV. A shell may have gaps between its marks, so its centre is a mean and needn't be a level. Weight in a distant band can pull a mark far out, and the centre too.", "Densities of states are of both spins, and are converged to about 5%, except beside narrow peaks and in dips. Those at the Fermi level are averaged over about 0.1 eV, so beside a steep edge they take in its tail.", "The empty d shell of Ba is projected on for the shares, and not for the counts.", "The d shell of Ba is wide enough to take in part of the neighbours' states, so its weight at the Fermi level can be too high.", "These states are calculated without spin–orbit coupling, which would split Ba 5p."], "caution": "Some of these results are doubtful; see the notes after them.", "values": {"filled_shells": {"Ba 5p": {"electrons_per_atom": 6.0, "centre_eV": -13.89, "lower_mark_eV": -13.9, "upper_mark_eV": -13.8}}, "states_at_the_fermi_level_per_eV_per_atom": 0.51, "mean_states_per_eV_per_atom_in_ranges_from_the_fermi_level": {"−1.5 to 0 eV": 0.52, "−0.3 to 0 eV": 0.54, "0 to 0.3 eV": 0.47, "0 to 1.5 eV": 0.54}, "shares_at_the_fermi_level_percent": {"Ba 5d": 43, "the rest": 57}, "states_at_the_fermi_level_per_eV_per_atom_of_its_element": {"Ba 5d": 1.09}}, "structure": {"cell": {"a": 7.34, "c": 5.574}, "sites": [["Ba", "2a", 0, 0, 0], ["Mg", "8j", 0.1973, 0.5, 0]], "relaxed_in": "r²SCAN", "starting_structure": "a calculated one from the Alexandria database"}, "ground_state": {"method": "r²SCAN", "program": "our DFT code", "energy_above_hull_meV_per_atom": 82, "magnetic_order": "none"}, "notes_on_the_results": {"notes": ["Within 1.5 eV of the Fermi level the density of states, per eV and atom and averaged over about 0.1 eV, is highest (0.72) at +1.00 eV. Within 1.5 eV of the Fermi level it is lowest (0.35) at the lower end of that range.", "The rest of the states lies in shells that aren't named, such as most elements' outer s, or in no orbital, as between the atoms. At the Fermi level it is so large that the named shells are a poor description. Most metals' empty p shells aren't projected on, so their neighbours' counts and shares take in part of that weight."]}, "run_times": {"this_property": ["Our DFT code, r²SCAN single point with density of states, 2 runs (5 atoms, 8×8×8 k-mesh, 15×15×15 k-mesh for the density of states): 8 to 9 s each on 16 vCPUs (AMD EPYC).", "Of these, the runs added for the analysis of the shells (methods run: r²SCAN) used 2.1 vCPU-minutes.", "Of these, the runs added for the analysis of the Fermi level (methods run: r²SCAN) used 2.4 vCPU-minutes.", "A calculation may also rest on runs that weren't added for it."]}}